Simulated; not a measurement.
{"formula": "Sr5Cu3", "space_group": "I4/mcm", "property": "electric field gradients and quadrupole couplings", "method": {"name": "r²SCAN", "program": "dft", "known_error": "In our tests on 74 crystals, 83 quadrupole couplings of various elements lay typically 10% from the measured ones, and within 25% four times in five, though small ones can be far off."}, "notes": ["The gradients are for atoms at rest. Vzz is the tensor's principal value of largest size. A coupling is the size of eQVzz/h, for the isotope's tabulated quadrupole moment Q (Stone, IAEA, INDC(NDS)-0833, 2021). A site's number counts its element's sites in the structure's order."], "caution": "Some of these results are doubtful; see the notes after them.", "structure": {"cell": {"a": 8.142, "c": 15.935}, "sites": [["Sr", "4c", 0, 0, 0], ["Sr", "16l", 0.1737, 0.6737, 0.1429], ["Cu", "4a", 0, 0, 0.25], ["Cu", "8h", 0.395, 0.895, 0]], "relaxed_in": "r²SCAN", "starting_structure": "a guess, made by putting other elements into a known structure and scaling its cell"}, "values": {"sites": {"Sr1": {"Vzz_1e21_V_per_m2": 2.99, "asymmetry": 0.0, "isotope": "87Sr", "quadrupole_coupling_size_MHz": 22.1, "highest_NQR_line_MHz": 3.68}, "Sr2": {"Vzz_1e21_V_per_m2": -0.59, "asymmetry": 0.48, "isotope": "87Sr", "quadrupole_coupling_size_MHz": 4.39, "highest_NQR_line_MHz": 0.717}, "Cu1": {"Vzz_1e21_V_per_m2": -2.65, "asymmetry": 0.0, "Vzz_axis": "along c", "isotope": "63Cu", "quadrupole_coupling_size_MHz": 14.1, "highest_NQR_line_MHz": 7.04}, "Cu2": {"Vzz_1e21_V_per_m2": -2.23, "asymmetry": 0.59, "Vzz_axis": "at right angles to c (towards a neighbouring Cu)", "isotope": "63Cu", "quadrupole_coupling_size_MHz": 11.8, "highest_NQR_line_MHz": 6.26}}}, "ground_state": {"method": "r²SCAN", "program": "dft", "energy_above_hull_meV_per_atom": 80, "magnetic_order": "none"}, "notes_on_the_results": {"notes": ["By Löwdin's projections, Cu1's d orbitals hold 9.80 electrons, and dxy + dx²−y² − (dxz + dyz)/2 − dz² is 0.00, with z along the axis of Vzz; Cu2's d orbitals hold 9.78 electrons, and dxy + dx²−y² − (dxz + dyz)/2 − dz² is 0.00, with z along the axis of Vzz. These counts move charge from anions to cations, so they compare only between sites with like neighbours, and to about 0.03 electron. A positive imbalance makes Vzz more positive, but uneven p orbitals, which aren't counted, often outweigh it.", "At Sr1 and Sr2, a coarser mesh of k-points may change the gradient by up to a quarter, or by 0.04 × 10²¹ V/m² where it is small."]}, "run_times": {"this_property": ["r²SCAN single point with electric field gradients, 2 runs (16 atoms): 10 s (392 k-points) and 15 s (200 k-points) on 16 vCPUs.", "r²SCAN single point (16 atoms, 200 k-points): 12 s on 16 vCPUs (AMD EPYC).", "Together these used 9.9 vCPU-minutes."]}}